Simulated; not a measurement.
{"formula": "SmAg2In", "space_group": "Fm-3m", "property": "optical response and colour of a metal", "method": {"name": "r²SCAN", "program": "our DFT code", "known_error": "In our tests on 21 metals, its reflectance near 633 nm missed the measured one by 4 percentage points in the median, but by 19 to 28 in copper, TiN and AuAl₂, and in an earlier test by 38 in VN."}, "notes": ["The spectrum is that of independent particles, without local fields or spin–orbit coupling. The free electrons' damping isn't calculated, but taken as 0.1 eV. The transitions between bands are smeared by 0.1 eV, and their lifetimes, which would smooth peaks and dips, are left out.", "A reflectance is a flat surface's at normal incidence, and the colour is that of its mirror reflection in daylight. They and ε are means over polarisations. The film is free-standing and has that mean ε, and the sunlight is AM1.5G. The sphere is far smaller than the wavelength, and a value for a range is a mean over photon energy. The dip is the lowest clear local minimum from 390 to 750 nm, and its place is only rough.", "r²SCAN puts the filled d bands of Ag too high, so any transitions from them begin too low, in a true metal by some tenths of an eV. The 4f electrons of Sm are held in the core, so every transition from or to them is missing.", "The lowest plasmon is taken as the first energy at which ε₁ rises through zero with an ε₂ under 2, or under 5 if that zero is sharp. The strongest peak of energy loss can lie far higher. Over 8 eV ε₁ often grazes zero, so the plasmon can be many eV wide, and another zero could have counted. Its energy hasn't been tested against measurement.", "The remaining notes are on the crystal's structure and ground state.", "Sm is calculated as trivalent, with its 4f electrons held in the core, so their moment and levels are left out. Its PAW file is pslibrary's, regenerated with an added f projector that was set by agreement with VASP."], "structure": {"cell": {"a": 7.023}, "sites": [["Sm", "4a", 0, 0, 0], ["Ag", "8c", 0.25, 0.25, 0.25], ["In", "4b", 0.5, 0.5, 0.5]], "relaxed_in": "r²SCAN", "starting_structure": "a measured one from the Crystallography Open Database"}, "values": {"unscreened_plasma_energy_of_free_electrons_eV": 4.65, "lowest_plasmon_eV": 11.71, "interband_onset_eV": null, "reflectance_percent": {"450 nm": 47, "550 nm": 58, "633 nm": 54, "650 nm": 53}, "permittivity_at_633_nm": {"ε1": 2.1, "ε2": 22}, "dip_in_reflectance": {"wavelength_nm": 400, "reflectance_percent": 44}, "interband_ε2": {"0.5 eV": 16, "0.75 eV": 26, "1 eV": 25, "1.25 eV": 20, "1.5 eV": 17, "2 eV": 22, "3 eV": 12, "5 eV": 7.7}, "colour_CIELAB": {"L*": 79, "a*": -3, "b*": 9, "C*": 10}, "sunlight_absorbed_by_an_opaque_piece_percent": 45, "daylight_through_a_10_nm_film_percent": 24, "absorption_of_a_small_sphere_in_water_um2_per_um3": {"400 to 700 nm": 18, "700 to 1350 nm": 6.5}, "mean_interband_ε2_from_800_to_2500_nm": 22}, "ground_state": {"method": "r²SCAN", "program": "our DFT code", "energy_above_hull_meV_per_atom": 0, "magnetic_order_without_4f_moments": "none"}, "notes_on_the_results": {"notes": ["The mean ε₁ first rises through zero at 1.39 eV, but with an ε₂ of 19 that is too damped to count as a plasmon. The lowest zero that is sharp, or has little loss, is the plasmon at 11.71 eV.", "Up to 8 eV, the mean ε₂ of the transitions between bands has local peaks of 27 at 0.9 eV and 22 at 2.0 eV. It is already over 1 at 0.3 eV, the lowest energy that is looked at, so no onset is given. A clear window, in which it stays under 1 just above the plasmon, is looked for only where the plasmon lies under 5 eV.", "The absorption of a small sphere of it in water has no strong, clear peak between 0.5 and 5 eV, but rises to 66 μm² per μm³ by 5 eV. The sphere's plasmon needs ε₁ near −3.5 and a small ε₂."]}, "run_times": {"this_property": ["Our DFT code, r²SCAN single point with independent-particle optics (4 atoms, 9×9×9 k-mesh, 31 empty bands): 84 s on 4 vCPUs (AMD EPYC)."]}}